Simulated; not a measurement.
{"material": "amorphous Hf₄₆Zr₃₆Al₁₈ oxynitride with 13% N", "nominal_atomic_percent": {"Al": 6.44, "Hf": 16.47, "N": 8.35, "O": 55.86, "Zr": 12.89}, "how_its_cells_were_made": "The learned potential PET-MAD-S 1.6 cooled 6 melts of about 101 atoms (starting temperature 4300 to 4400 K) at 95 to 290 K/ps, with its pressure corrected to DFT's, to 45% of their starting temperature, and then to 300 K in a few ps. VASP, in r²SCAN+rVV10 without spin, then relaxed each glass's atoms and volume at 0 K. Springs kept the hot anions from pairing. So fast a quench leaves more disorder than a real glass has, and the composition may really crystallise or unmix.", "cell": "Number 3 of 6. One cell's values scatter about the glass's.", "atoms_in_the_cell": {"Al": 6, "Hf": 16, "N": 8, "O": 55, "Zr": 13}, "structure": {"method": "A learned potential's quench, last relaxed in r²SCAN+rVV10 by our DFT code.", "cubic_cell_side_angstrom": 10.614, "positions_angstrom": {"Al": [[9.48, 8.13, 9.13], [0.35, 0.26, 0.22], [4.15, 5.99, 10.04], [0.9, 3.55, 10.32], [9.54, 7.16, 3.91], [9.25, 5.56, 9.8]], "Hf": [[6.31, 4.87, 1.2], [6.54, 5.73, 8.39], [1.01, 8.44, 6.25], [8.62, 2.82, 0.1], [1.8, 1.99, 4.8], [4.51, 10.28, 3.95], [8.22, 9.67, 5.88], [3.61, 3.34, 7.79], [2.37, 8.5, 9.28], [1.41, 9.28, 3.11], [9.81, 0.94, 3.41], [8.95, 8.89, 1.45], [3.75, 7.68, 2.17], [9.1, 4.04, 3.74], [3.27, 3.87, 2.14], [9.27, 5.52, 6.71]], "N": [[3.25, 9.77, 2.45], [0.16, 1.9, 10.12], [0.95, 0.17, 4.39], [2.11, 7.9, 4.58], [10.59, 5.59, 3.41], [3.84, 1.62, 8.95], [5.55, 10.25, 0.91], [0.47, 6.4, 6.2]], "O": [[8.43, 6.09, 4.94], [4.48, 9.93, 6.05], [5.76, 7.58, 7.94], [2.45, 6.38, 9.64], [7.55, 4.41, 7.25], [10.01, 4.39, 0.33], [8.09, 2.3, 8.81], [2.68, 4.85, 6.5], [6.03, 0.99, 3.67], [2.86, 7.61, 7.34], [4.66, 4.94, 8.57], [5.03, 2.47, 6.6], [1.61, 9.93, 7.64], [3.69, 1.47, 4.42], [2.04, 2.18, 6.75], [7.39, 3.15, 4.85], [9.86, 7.0, 0.08], [1.95, 3.79, 8.93], [0.13, 2.68, 3.78], [5.53, 6.57, 2.2], [6.43, 10.39, 8.99], [5.38, 6.08, 5.5], [4.87, 8.22, 3.94], [9.79, 8.57, 5.13], [8.32, 0.75, 0.3], [5.99, 6.42, 10.24], [10.44, 7.98, 2.56], [8.08, 7.7, 2.86], [7.69, 4.7, 10.11], [8.83, 9.17, 7.72], [10.3, 4.93, 8.46], [7.15, 0.65, 6.88], [2.5, 3.79, 4.03], [1.83, 7.89, 1.19], [4.32, 4.74, 0.64], [1.68, 4.37, 1.03], [9.71, 3.76, 5.85], [0.0, 10.38, 1.83], [1.93, 10.36, 10.25], [8.79, 2.46, 2.29], [4.12, 9.57, 8.98], [4.07, 7.78, 0.12], [3.28, 2.02, 1.43], [6.82, 8.42, 5.41], [0.54, 7.75, 8.45], [8.82, 0.86, 5.09], [2.71, 5.99, 2.7], [10.01, 9.7, 9.94], [8.5, 6.65, 8.45], [9.91, 1.15, 7.5], [7.86, 8.57, 10.34], [6.64, 2.8, 0.86], [7.65, 5.03, 2.67], [5.18, 3.89, 2.98], [8.21, 10.29, 2.68]], "Zr": [[5.46, 2.75, 4.57], [3.76, 0.56, 0.22], [1.15, 1.14, 8.23], [1.78, 5.72, 4.65], [6.83, 0.94, 1.74], [4.66, 7.8, 6.21], [0.75, 6.2, 1.5], [8.4, 0.25, 8.91], [5.83, 8.68, 10.0], [5.06, 0.47, 7.68], [6.56, 6.78, 3.94], [8.31, 2.43, 6.67], [1.54, 5.72, 7.93]]}}, "density": {"method": "The volume that VASP's r²SCAN+rVV10 gave after the learned potential's quench.", "known_error": "It was 4% from the measured density (root mean square) in 45 oxide glasses and dense films.", "g_per_cm3": 7.21}, "thermal_conductivity": {"method": "Calculated by the harmonic theory of Allen and Feldman, in r²SCAN+rVV10 without spin, by our plane-wave PAW DFT code. That relaxed the cell's atoms again at its volume, to 0.003 eV/Å, and found its force constants by perturbation theory, at 500 eV and Γ. They were interpolated to 4×4×4 wavevectors, with the long-ranged forces of the Born charges. A mode's diffusivity sums its couplings to the others by the heat flux, and we gave that sum's delta function a Gaussian's standard deviation of 1.2 meV, which is four spacings of the lower half of the modes. The modes have Bose–Einstein statistics, and the structure is frozen at every temperature. Anharmonicity, the long free paths of sound waves, any electrons' heat and a film's interfaces are left out.", "known_error": "It usually reads low, and it failed its check on films. For about 55 bulk oxide glasses at room temperature, it gave a median 0.8 of the measured value, and 0.65 to 1.1 for eight in ten. About a quarter of those were measured as diffusivities, which we multiplied by our own heat capacities. For 19 oxide and nitride films the median was 0.8 too, but that range was 0.5 to 1.6, and it predicted the changes between one laboratory's films no better than assuming none. In–Zn and In–Ga–Zn oxides read 0.45 to 0.75, and no oxide of Hf or Zr could be checked. Other temperatures are nearly unchecked, and the cold values can be much lower still, as Si₃N₄'s was at 100 K.", "at_300_k_w_per_m_k": 0.863, "along_x_y_and_z_at_300_k_w_per_m_k": [0.835, 0.902, 0.853], "by_temperature_w_per_m_k": {"100 K": 0.403, "150 K": 0.572, "200 K": 0.701, "250 K": 0.795, "300 K": 0.863, "400 K": 0.949, "500 K": 0.997, "600 K": 1.03}}, "dielectric_response": {"method": "Perturbation theory in r²SCAN+rVV10 by our DFT code, on a shifted 2×2×2 mesh, with the ions' part from the harmonic modes at Γ. One soft mode can dominate that part in a cell.", "known_error": "These weren't themselves checked against measurements. In 356 oxide cells both constants were a median 2% above those of a method in VASP, whose static constant erred by about 25% against measured oxides. That one was 1.6 to 1.8 times too high for five of nine films with much La or Zr, and only 0.4 to 0.6 of the four highest measured constants, those of Nb₂O₅, SrTa₂O₆, LaLuO₃ and a bismuth borate.", "electronic_dielectric_constant": 4.73, "static_dielectric_constant": 20.8, "mean_born_charges_e": {"Al": 3.0, "Hf": 4.96, "N": -3.04, "O": -2.51, "Zr": 5.01}}, "notes_on_the_results": {"remarks": ["1 of the 6 melts showed Bragg peaks at first, and ended amorphous only when cooled again, faster."]}, "run_times": ["r²SCAN+rVV10 relaxation, perturbation theory with a field and Allen–Feldman sums in our DFT code (98 atoms): 634 s on 16 vCPUs (AMD EPYC)."]}